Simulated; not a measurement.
{"material": "Al₀.₈₇₅Ga₀.₁₂₅N/Al₀.₃₁₂₅Ga₀.₆₈₇₅N on GaN(0001)", "family": "junctions of wurtzite nitrides and oxides", "design": {"substrate": "GaN", "face": "0001", "first": "Al0.875Ga0.125N", "second": "Al0.3125Ga0.6875N"}, "junction": "Al₀.₈₇₅Ga₀.₁₂₅N/Al₀.₃₁₂₅Ga₀.₆₈₇₅N on GaN(0001)", "substrate": "GaN", "face": "0001", "method": "VASP. Each layer is strained to the substrate's lattice and relaxed in r²SCAN+rVV10. Its band edges are HSE06's, plus the shift that spin–orbit coupling gives the valence edge in r²SCAN. A superlattice of the two, relaxed in r²SCAN, lines them up. An alloy's conduction edge is the centre of its lowest unfolded valley.", "check_against_measurements": {"summary": "Against ten measured wurtzite junctions, all with GaN or ZnO as one side, changes in the barrier for holes were worse than predicting none. That comes from ScAlN on GaN, which missed a second-hand value (Jin et al., 2020, as quoted by Lonergan et al., 2026) by 0.79 eV. Our DFT code gives the same barrier within 0.01, and the cause is unchecked. Scandium was left out of these rules after that was seen. The other nine missed by 0.07 on average, where their measured barriers average only 0.11 and none is over 0.25, so they miss the bar too. Of four barriers for electrons, two came out at about half the measured value, and one at over twice it. Larger barriers are unchecked, and the gaps weren't scored.", "properties": {"barrier for electrons": {"bar": "missed, with only four measured junctions against the six needed, which were 0.18 eV off on barriers that average 0.33", "least_change_taken_as_resolved": "0.35 eV"}, "barrier for holes": {"bar": "missed, with an error in a change of 0.25 eV, or 0.09 without one junction with scandium, where predicting no change has 0.17 and the bar is half of that", "least_change_taken_as_resolved": "0.35 eV"}}, "failed": {"barrier for holes, counting one junction with scandium, which was then left out of the family": "an error in a change of 0.25 eV, against a bar of 0.09 and 0.17 for predicting no change"}}, "limits": "The atoms are at rest and the interfaces abrupt. Each layer is taken as coherent and uniform, whether or not it could be grown so. This method's gaps are mostly too small, by up to about 0.3 eV in cubic III–V compounds, 0.5 in cubic II–VI ones and 0.9 in ZnO, so it can close a narrow gap that is really open. On this polar face the layers' polarisation gives them fields. The barriers are the steps at the interfaces, without those. An alloy's small cell can split its top valence bands without any strain, which lifts its valence edge. The small cell also mixes the valleys, so the conduction edge can lie 0.3 eV above the cell's lowest level, and is then uncertain by about 0.1. The line-up is the mean over two cuts of the alloy's cell, of which the first is shown.", "definition": "A barrier is the step in energy that a carrier meets in passing from the first layer into the second, as the mean of the superlattice's two interfaces. For electrons it is the second layer's conduction edge less the first's, and for holes the first layer's valence edge less the second's.", "barriers_eV": {"HSE06": {"electrons": -0.757, "holes": -0.246}, "HSE06 with spin–orbit coupling": {"electrons": -0.757, "holes": -0.247}}, "alignment_as_calculated": "of type I, with both carriers in the second layer, though its smaller barrier is near enough to zero for the method's error to change the type", "fields_along_0001_in_the_superlattices_layers_MV_per_cm": [3.6, -3.7], "first_layer": {"material": "Al0.875Ga0.125N", "cell": "one special quasirandom structure of 32 atoms", "unstrained_a_by_Vegards_law_A": 3.112, "mean_strain_in_plane_percent": 2.25, "strain_along_growth_axis_percent": -1.19, "mean_tensile_stress_in_plane_GPa": 10.2, "mean_bond_lengths_A": {"Al–N": 1.911, "Ga–N": 1.963}, "band_gap_eV": {"HSE06": 4.8, "HSE06 with spin–orbit coupling": 4.799}, "HSE06_valleys_above_conduction_edge_eV": {"Γ": [0.0], "U": [1.2, 1.2, 1.2], "K": [1.54], "M": [1.73, 1.72, 1.73]}, "r2SCAN_splitting_of_top_two_valence_bands_by_strain_and_the_cells_low_symmetry_eV": 0.385, "structure_before_relaxing": {"cell_A": [[6.364, 0.0, 0.0], [-3.182, 5.511, 0.0], [0.0, 0.0, 9.86]], "symbols": ["Al", "N", "Al", "N", "Al", "N", "Al", "N", "Al", "N", "Al", "N", "Al", "N", "Al", "N", "Al", "N", "Al", "N", "Al", "N", "Ga", "N", "Al", "N", "Al", "N", "Ga", "N", "Al", "N"], "positions_A": [[0.0, 1.837, 1.232], [0.0, 1.837, 3.081], [1.591, 0.919, 3.697], [1.591, 0.919, 0.616], [0.0, 1.837, 6.162], [0.0, 1.837, 8.011], [1.591, 0.919, 8.627], [1.591, 0.919, 5.546], [-1.591, 4.593, 1.232], [-1.591, 4.593, 3.081], [0.0, 3.674, 3.697], [0.0, 3.674, 0.616], [-1.591, 4.593, 6.162], [-1.591, 4.593, 8.011], [0.0, 3.674, 8.627], [0.0, 3.674, 5.546], [3.182, 1.837, 1.232], [3.182, 1.837, 3.081], [4.773, 0.919, 3.697], [4.773, 0.919, 0.616], [3.182, 1.837, 6.162], [3.182, 1.837, 8.011], [4.773, 0.919, 8.627], [4.773, 0.919, 5.546], [1.591, 4.593, 1.232], [1.591, 4.593, 3.081], [3.182, 3.674, 3.697], [3.182, 3.674, 0.616], [1.591, 4.593, 6.162], [1.591, 4.593, 8.011], [3.182, 3.674, 8.627], [3.182, 3.674, 5.546]]}, "structure_after_relaxing": {"cell_A": [[6.364, 0.0, 0.0], [-3.182, 5.511, 0.0], [0.0, 0.0, 9.873]], "symbols": ["Al", "N", "Al", "N", "Al", "N", "Al", "N", "Al", "N", "Al", "N", "Al", "N", "Al", "N", "Al", "N", "Al", "N", "Al", "N", "Ga", "N", "Al", "N", "Al", "N", "Ga", "N", "Al", "N"], "positions_A": [[0.007, 1.839, 1.217], [0.006, 1.837, 3.116], [1.591, 0.917, 3.673], [1.591, 0.919, 0.645], [0.003, 1.838, 6.129], [0.036, 1.859, 8.033], [1.591, 0.919, 8.61], [1.591, 0.915, 5.579], [-1.591, 4.594, 1.206], [-1.591, 4.596, 3.106], [-0.004, 3.674, 3.661], [-0.003, 3.672, 0.653], [-1.591, 4.593, 6.14], [-1.591, 4.593, 8.054], [-0.006, 3.672, 8.621], [-0.039, 3.656, 5.559], [3.175, 1.839, 1.217], [3.176, 1.837, 3.116], [4.773, 0.921, 3.658], [4.773, 0.921, 0.711], [3.179, 1.838, 6.129], [3.146, 1.859, 8.033], [4.773, 0.926, 8.623], [4.773, 0.959, 5.562], [1.591, 4.586, 1.213], [1.591, 4.589, 3.117], [3.186, 3.674, 3.661], [3.185, 3.672, 0.653], [1.591, 4.59, 6.132], [1.591, 4.553, 8.09], [3.188, 3.672, 8.621], [3.221, 3.656, 5.559]]}}, "second_layer": {"material": "Al0.3125Ga0.6875N", "cell": "one special quasirandom structure of 32 atoms", "unstrained_a_by_Vegards_law_A": 3.157, "mean_strain_in_plane_percent": 0.79, "strain_along_growth_axis_percent": -0.25, "mean_tensile_stress_in_plane_GPa": 3.8, "mean_bond_lengths_A": {"Al–N": 1.904, "Ga–N": 1.953}, "band_gap_eV": {"HSE06": 3.796, "HSE06 with spin–orbit coupling": 3.795}, "HSE06_valleys_above_conduction_edge_eV": {"Γ": [0.0], "U": [1.82, 1.82, 1.81], "K": [2.54], "M": [2.58, 2.58, 2.59]}, "r2SCAN_splitting_of_top_two_valence_bands_by_strain_and_the_cells_low_symmetry_eV": 0.028, "structure_before_relaxing": {"cell_A": [[6.364, 0.0, 0.0], [-3.182, 5.511, 0.0], [0.0, 0.0, 10.182]], "symbols": ["Al", "N", "Ga", "N", "Al", "N", "Ga", "N", "Al", "N", "Ga", "N", "Ga", "N", "Ga", "N", "Ga", "N", "Al", "N", "Ga", "N", "Ga", "N", "Al", "N", "Ga", "N", "Ga", "N", "Ga", "N"], "positions_A": [[0.0, 1.837, 1.273], [0.0, 1.837, 3.182], [1.591, 0.919, 3.818], [1.591, 0.919, 0.636], [0.0, 1.837, 6.364], [0.0, 1.837, 8.273], [1.591, 0.919, 8.909], [1.591, 0.919, 5.727], [-1.591, 4.593, 1.273], [-1.591, 4.593, 3.182], [0.0, 3.674, 3.818], [0.0, 3.674, 0.636], [-1.591, 4.593, 6.364], [-1.591, 4.593, 8.273], [0.0, 3.674, 8.909], [0.0, 3.674, 5.727], [3.182, 1.837, 1.273], [3.182, 1.837, 3.182], [4.773, 0.919, 3.818], [4.773, 0.919, 0.636], [3.182, 1.837, 6.364], [3.182, 1.837, 8.273], [4.773, 0.919, 8.909], [4.773, 0.919, 5.727], [1.591, 4.593, 1.273], [1.591, 4.593, 3.182], [3.182, 3.674, 3.818], [3.182, 3.674, 0.636], [1.591, 4.593, 6.364], [1.591, 4.593, 8.273], [3.182, 3.674, 8.909], [3.182, 3.674, 5.727]]}, "structure_after_relaxing": {"cell_A": [[6.364, 0.0, 0.0], [-3.182, 5.511, 0.0], [0.0, 0.0, 10.204]], "symbols": ["Al", "N", "Ga", "N", "Al", "N", "Ga", "N", "Al", "N", "Ga", "N", "Ga", "N", "Ga", "N", "Ga", "N", "Al", "N", "Ga", "N", "Ga", "N", "Al", "N", "Ga", "N", "Ga", "N", "Ga", "N"], "positions_A": [[-0.003, 1.836, 1.273], [-0.037, 1.817, 3.164], [1.582, 0.918, 3.806], [1.553, 0.902, 0.685], [-0.005, 1.835, 6.351], [-0.003, 1.839, 8.25], [1.581, 0.923, 8.928], [1.556, 0.937, 5.763], [-1.589, 4.593, 1.259], [-1.589, 4.595, 3.149], [-0.0, 3.672, 3.796], [0.002, 3.67, 0.707], [-1.587, 4.592, 6.366], [-1.588, 4.591, 8.317], [0.002, 3.665, 8.939], [0.001, 3.634, 5.753], [3.185, 1.833, 1.273], [3.216, 1.814, 3.225], [4.781, 0.917, 3.802], [4.812, 0.899, 0.68], [3.189, 1.832, 6.354], [3.184, 1.836, 8.313], [4.782, 0.921, 8.93], [4.812, 0.937, 5.706], [1.589, 4.596, 1.271], [1.587, 4.636, 3.169], [3.181, 3.681, 3.795], [3.179, 3.713, 0.695], [1.589, 4.599, 6.356], [1.588, 4.593, 8.307], [3.18, 3.676, 8.939], [3.183, 3.677, 5.742]]}}, "superlattice_before_relaxing": {"cell_A": [[6.364, 0.0, 0.0], [-3.182, 5.511, 0.0], [0.0, 0.0, 30.116]], "symbols": ["Al", "N", "Al", "N", "Al", "N", "Al", "N", "Al", "N", "Al", "N", "Al", "N", "Al", "N", "Al", "N", "Al", "N", "Al", "N", "Ga", "N", "Al", "N", "Al", "N", "Ga", "N", "Al", "N", "Al", "N", "Al", "N", "Al", "N", "Al", "N", "Al", "N", "Al", "N", "Al", "N", "Al", "N", "Al", "N", "Ga", "N", "Al", "N", "Ga", "N", "Al", "N", "Ga", "N", "Ga", "N", "Ga", "N", "Ga", "N", "Al", "N", "Ga", "N", "Ga", "N", "Al", "N", "Ga", "N", "Ga", "N", "Ga", "N", "Al", "N", "Ga", "N", "Al", "N", "Ga", "N", "Ga", "N", "Al", "N", "Al", "N", "Ga", "N"], "positions_A": [[0.007, 1.839, 1.217], [0.006, 1.837, 3.116], [1.591, 0.917, 3.673], [1.591, 0.919, 0.645], [0.003, 1.838, 6.129], [0.036, 1.859, 8.033], [1.591, 0.919, 8.61], [1.591, 0.915, 5.579], [-1.591, 4.594, 1.206], [-1.591, 4.596, 3.106], [-0.004, 3.674, 3.661], [-0.003, 3.672, 0.653], [-1.591, 4.593, 6.14], [-1.591, 4.593, 8.054], [-0.006, 3.672, 8.621], [-0.039, 3.656, 5.559], [3.175, 1.839, 1.217], [3.176, 1.837, 3.116], [4.773, 0.921, 3.658], [4.773, 0.921, 0.711], [3.179, 1.838, 6.129], [3.146, 1.859, 8.033], [4.773, 0.926, 8.623], [4.773, 0.959, 5.562], [1.591, 4.586, 1.213], [1.591, 4.589, 3.117], [3.186, 3.674, 3.661], [3.185, 3.672, 0.653], [1.591, 4.59, 6.132], [1.591, 4.553, 8.09], [3.188, 3.672, 8.621], [3.221, 3.656, 5.559], [0.007, 1.839, 11.09], [0.006, 1.837, 12.989], [1.591, 0.917, 13.546], [1.591, 0.919, 10.518], [-1.591, 4.594, 11.079], [-1.591, 4.596, 12.979], [-0.004, 3.674, 13.534], [-0.003, 3.672, 10.527], [3.175, 1.839, 11.09], [3.176, 1.837, 12.989], [4.773, 0.921, 13.531], [4.773, 0.921, 10.584], [1.591, 4.586, 11.086], [1.591, 4.589, 12.99], [3.186, 3.674, 13.534], [3.185, 3.672, 10.527], [-0.003, 1.836, 16.082], [-0.037, 1.817, 17.974], [1.582, 0.918, 18.616], [1.553, 0.902, 15.495], [-0.005, 1.835, 21.16], [-0.003, 1.839, 23.059], [1.581, 0.923, 23.738], [1.556, 0.937, 20.572], [-1.589, 4.593, 16.069], [-1.589, 4.595, 17.959], [-0.0, 3.672, 18.605], [0.002, 3.67, 15.517], [-1.587, 4.592, 21.176], [-1.588, 4.591, 23.126], [0.002, 3.665, 23.749], [0.001, 3.634, 20.563], [3.185, 1.833, 16.082], [3.216, 1.814, 18.034], [4.781, 0.917, 18.612], [4.812, 0.899, 15.49], [3.189, 1.832, 21.164], [3.184, 1.836, 23.122], [4.782, 0.921, 23.74], [4.812, 0.937, 20.516], [1.589, 4.596, 16.081], [1.587, 4.636, 17.979], [3.181, 3.681, 18.605], [3.179, 3.713, 15.505], [1.589, 4.599, 21.165], [1.588, 4.593, 23.117], [3.18, 3.676, 23.749], [3.183, 3.677, 20.552], [-0.003, 1.836, 26.286], [-0.037, 1.817, 28.178], [1.582, 0.918, 28.82], [1.553, 0.902, 25.699], [-1.589, 4.593, 26.273], [-1.589, 4.595, 28.163], [-0.0, 3.672, 28.809], [0.002, 3.67, 25.721], [3.185, 1.833, 26.286], [3.216, 1.814, 28.239], [4.781, 0.917, 28.816], [4.812, 0.899, 25.694], [1.589, 4.596, 26.285], [1.587, 4.636, 28.183], [3.181, 3.681, 28.809], [3.179, 3.713, 25.709]]}, "superlattice_after_relaxing": {"cell_A": [[6.364, 0.0, 0.0], [-3.182, 5.511, 0.0], [0.0, 0.0, 30.116]], "symbols": ["Al", "N", "Al", "N", "Al", "N", "Al", "N", "Al", "N", "Al", "N", "Al", "N", "Al", "N", "Al", "N", "Al", "N", "Al", "N", "Ga", "N", "Al", "N", "Al", "N", "Ga", "N", "Al", "N", "Al", "N", "Al", "N", "Al", "N", "Al", "N", "Al", "N", "Al", "N", "Al", "N", "Al", "N", "Al", "N", "Ga", "N", "Al", "N", "Ga", "N", "Al", "N", "Ga", "N", "Ga", "N", "Ga", "N", "Ga", "N", "Al", "N", "Ga", "N", "Ga", "N", "Al", "N", "Ga", "N", "Ga", "N", "Ga", "N", "Al", "N", "Ga", "N", "Al", "N", "Ga", "N", "Ga", "N", "Al", "N", "Al", "N", "Ga", "N"], "positions_A": [[-0.005, 1.833, 1.208], [-0.001, 1.834, 3.106], [1.591, 0.918, 3.672], [1.588, 0.917, 0.667], [0.004, 1.838, 6.145], [0.036, 1.858, 8.044], [1.591, 0.918, 8.633], [1.591, 0.917, 5.578], [-1.591, 4.594, 1.217], [-1.591, 4.595, 3.108], [-0.004, 3.673, 3.666], [-0.0, 3.675, 0.666], [-1.592, 4.593, 6.15], [-1.592, 4.592, 8.062], [-0.007, 3.671, 8.642], [-0.038, 3.654, 5.56], [3.187, 1.833, 1.201], [3.183, 1.834, 3.102], [4.772, 0.922, 3.674], [4.776, 0.916, 0.615], [3.178, 1.838, 6.145], [3.145, 1.858, 8.044], [4.772, 0.926, 8.644], [4.773, 0.959, 5.571], [1.591, 4.6, 1.212], [1.59, 4.596, 3.113], [3.185, 3.672, 3.664], [3.182, 3.678, 0.67], [1.591, 4.588, 6.147], [1.591, 4.552, 8.102], [3.188, 3.671, 8.644], [3.219, 3.653, 5.559], [0.006, 1.84, 11.118], [0.004, 1.841, 13.012], [1.588, 0.917, 13.576], [1.591, 0.917, 10.538], [-1.59, 4.592, 11.111], [-1.589, 4.591, 13.01], [0.001, 3.673, 13.581], [-0.004, 3.672, 10.542], [3.176, 1.839, 11.122], [3.178, 1.838, 13.019], [4.776, 0.915, 13.564], [4.772, 0.921, 10.601], [1.59, 4.584, 11.112], [1.589, 4.586, 13.008], [3.181, 3.677, 13.576], [3.185, 3.671, 10.545], [-0.003, 1.835, 16.048], [-0.037, 1.816, 17.951], [1.581, 0.918, 18.589], [1.556, 0.899, 15.469], [-0.004, 1.836, 21.144], [-0.003, 1.84, 23.054], [1.582, 0.924, 23.729], [1.555, 0.938, 20.559], [-1.589, 4.593, 16.044], [-1.589, 4.595, 17.941], [0.001, 3.67, 18.576], [0.002, 3.673, 15.485], [-1.586, 4.593, 21.157], [-1.588, 4.592, 23.122], [0.002, 3.666, 23.74], [0.001, 3.634, 20.548], [3.186, 1.833, 16.058], [3.216, 1.814, 18.019], [4.782, 0.917, 18.587], [4.808, 0.897, 15.457], [3.19, 1.833, 21.142], [3.184, 1.836, 23.116], [4.782, 0.921, 23.731], [4.813, 0.938, 20.502], [1.589, 4.596, 16.052], [1.588, 4.636, 17.96], [3.181, 3.681, 18.578], [3.18, 3.713, 15.471], [1.589, 4.6, 21.144], [1.588, 4.595, 23.11], [3.18, 3.677, 23.738], [3.184, 3.678, 20.538], [-0.003, 1.838, 26.286], [-0.037, 1.818, 28.191], [1.585, 0.916, 28.819], [1.552, 0.904, 25.704], [-1.59, 4.593, 26.269], [-1.591, 4.593, 28.167], [0.0, 3.675, 28.812], [0.003, 3.67, 25.725], [3.184, 1.836, 26.281], [3.217, 1.817, 28.245], [4.778, 0.915, 28.816], [4.812, 0.9, 25.699], [1.589, 4.596, 26.28], [1.589, 4.636, 28.188], [3.18, 3.682, 28.818], [3.179, 3.715, 25.71]]}, "run_times": ["r²SCAN+rVV10 relaxation of a strained layer in VASP, 2 runs (32 atoms): 610 to 709 s each on 16 vCPUs (AMD EPYC, Intel Xeon).", "r²SCAN and HSE06 levels of a strained layer in VASP, 2 runs (32 atoms): 1,027 to 1,461 s each on 16 vCPUs (AMD EPYC).", "r²SCAN levels of a strained layer, without and with spin–orbit coupling, in VASP, 2 runs (32 atoms): 379 to 455 s each on 16 vCPUs (AMD EPYC, Intel Xeon).", "r²SCAN relaxation of the superlattice in VASP, 2 runs (96 atoms): 733 to 966 s each on 60 vCPUs (Intel Xeon)."]}